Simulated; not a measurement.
{"formula": "KLiCN2", "space_group": "P2/c", "property": "spin–orbit splittings at the band edges", "method": {"name": "r²SCAN with spin–orbit coupling", "program": "dft", "known_error": "In our tests on 11 semiconductors with no atom heavier than tellurium, r²SCAN's split-off energies were typically 5% under the measured ones (in Carrier and Wei, arXiv:cond-mat/0403409), while its gaps are usually too narrow, and its spin splittings have had only one test against measurement (Sakano et al., arXiv:1205.3005)."}, "notes": ["The bands, and so the gap, were made self-consistent with spin–orbit coupling, with no atom moved.", "The crystal has an inversion, which with time reversal keeps every level twofold, so no band's spins are split.", "Coordinates of k are in the reciprocal axes of the conventional cell.", "The remaining notes are on the crystal's structure and ground state.", "The gap in r²SCAN is typically 20 to 30% too narrow, by our tests."], "structure": {"cell": {"a": 5.657, "b": 4.207, "c": 5.969, "beta": 105}, "sites": [["K", "2e", 0, 0.2394, 0.25], ["Li", "2f", 0.5, 0.9849, 0.25], ["C", "2b", 0.5, 0.5, 0], ["N", "4g", 0.3422, 0.29, 0.9663]], "relaxed_in": "r²SCAN", "starting_structure": "a calculated one from the Alexandria database"}, "values": {"r²SCAN_gap_without_the_coupling_eV": 4.17, "r²SCAN_gap_with_the_coupling_eV": 4.17, "valence_top_at": "zone-boundary point k = (0, 0.5, 0)", "conduction_bottom_at": "Γ", "valence_spin_splitting_meV": 0, "valence_spin_splitting_coefficient_α_eV_Å": 0, "conduction_spin_splitting_meV": 0, "conduction_spin_splitting_coefficient_α_eV_Å": 0}, "ground_state": {"method": "r²SCAN", "program": "dft", "energy_above_hull_meV_per_atom": 49, "magnetic_order": "none"}, "notes_on_the_results": {"notes": ["Without the coupling, neither edge is a threefold level that lies clear of the other bands, so no split-off energy is given."]}, "run_times": {"this_property": ["r²SCAN+SOC single point with band energies (10 atoms, 60 k-points, with a search for the band edges over many further k-points): 5 s on 16 vCPUs (AMD EPYC)."]}}